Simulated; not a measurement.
{"formula": "La2AgCuO2Te2", "space_group": "P-4m2", "property": "Bader charges", "method": {"name": "r²SCAN, with Bader's analysis of the density", "program": "our DFT code", "known_error": "In our tests on over 100 crystals, our DFT code's and VASP's mean charges of an element differed by 0.01 e in the median, and by about 0.3 e at most, in perchlorates, where our DFT code's match a calculation with all the electrons."}, "notes": ["A Bader charge is not an oxidation state: in a salt it's usually smaller, and in an alloy it also counts how the atoms share the space.", "Our own script averages the atoms' charges, and gives any maximum of the density on a bond between two like atoms of a non-metal or metalloid to those atoms.", "The values leave out spin–orbit coupling.", "The remaining notes are on the crystal's structure and ground state.", "r²SCAN puts Cu's and Ag's filled d levels too high, so such a compound's gap is typically 0.6 to 1.1 eV too narrow, and can close.", "With spin–orbit coupling a gap in r²SCAN is usually too narrow, so it needn't be nearer the real one than the gap without."], "structure": {"cell": {"a": 4.21, "c": 9.703}, "sites": [["Ag", "1a", 0, 0, 0], ["La", "2g", 0, 0.5, 0.3793], ["Cu", "1b", 0.5, 0.5, 0], ["O", "1c", 0.5, 0.5, 0.5], ["O", "1d", 0, 0, 0.5], ["Te", "2g", 0, 0.5, 0.8127]], "relaxed_in": "r²SCAN", "starting_structure": "a calculated one from the Open Quantum Materials Database"}, "values": {"mean_charges_e": {"Ag": 0.1, "La": 2.02, "Cu": 0.28, "O": -1.36, "Te": -0.85}, "mean_basin_volumes_Å3": {"Ag": 20.0, "La": 20.2, "Cu": 15.4, "O": 13.7, "Te": 34.3}}, "ground_state": {"method": "r²SCAN", "program": "our DFT code", "energy_above_hull_meV_per_atom": 29, "magnetic_order": "none"}, "run_times": {"this_property": ["Our DFT code, r²SCAN single point with Bader charges (8 atoms, 256 k-points): 19 s on 4 vCPUs (AMD EPYC)."]}}